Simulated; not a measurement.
{"formula": "Ti2GeC", "space_group": "P6_3/mmc", "property": "surface energy and work function", "of": {"face": "(1 0 -1 0)", "termination": "Ge (out of Ti2Ge), with 2 Ti (out of Ti2Ge) at 0.89 Å and 2 C at 1.78 Å beneath it as cut"}, "method": {"name": "r²SCAN on a slab", "program": "dft", "known_error": "In our r²SCAN tests, work functions were 0.2 eV too low on average and up to 0.7 (37 faces of 16 crystals), and five elements' mean surface energies within 21% of measurement; compounds' are untested."}, "notes": ["The surface stress is rough: in our test on one face of a metal, it went from 0.8 to 1.9 N/m with the mesh and the thickness.", "The cut isn't flat, but goes round some atoms.", "The cut breaks 30.1 Ti–Ti (2.91 to 3.08 Å), 10.0 Ti–C (2.12 Å) and 10.0 Ti–Ge (2.73 Å) bonds per nm², for the two new faces together.", "The slab is bare and stoichiometric. A learned potential (PET-OMat) chose its cut and starting positions, from which r²SCAN relaxed it. A reconstruction may have been missed, and no other thickness was tried."], "structure": {"cell": {"a": 3.084, "c": 12.912}, "sites": [["Ti", "4f", "1/3", "2/3", 0.5893], ["Ge", "2c", "1/3", "2/3", 0.25], ["C", "2a", 0, 0, 0]], "relaxed_in": "r²SCAN", "starting_structure": "a calculated one from the Materials Project", "slab": {"atoms": 32, "thickness_A": 10.7, "surface_cell": {"a": 3.08, "b": 12.91, "gamma": 90.0}}}, "values": {"surface_energy_J_per_m2": 1.83, "work_function_eV": 4.05, "tensile_surface_stress_averaged_over_directions_N_per_m": 1.9, "outer_atoms_move_out_from_slab_middle_A": {"Ge": -0.08}}, "ground_state": {"method": "r²SCAN", "program": "dft", "energy_above_hull_meV_per_atom": 0, "magnetic_order": "none"}, "run_times": {"this_property": ["The learned potential PET-OMat, first guess at the structure, which DFT may not use (8 atoms): 7 s on 4 vCPUs (AMD EPYC).", "The learned potential PET-OMat, screening and relaxations of candidate slabs, 3 runs (at most 112 atoms): from 30 s (1 face) to 4.4 min (13 faces) on 16 vCPUs (AMD EPYC), summing to 6.0 min.", "r²SCAN relaxation in a fixed cell, 2 runs (32 atoms, 36 k-points, cell with vacuum, 5 steps): 28 to 84 s each on 16 vCPUs (AMD EPYC).", "r²SCAN relaxation in a fixed cell (8 atoms, 144 k-points, cell with vacuum, 4 steps): 21 s on 4 vCPUs (AMD EPYC).", "r²SCAN single point, 2 runs (32 atoms, 90 k-points, cell with vacuum): 37 s to 1.9 min each on 16 vCPUs (AMD EPYC).", "r²SCAN single point, 4 runs (8 atoms): from 21 s (1,944 k-points) to 2.2 min (2,250 k-points) on 4 vCPUs (AMD EPYC), summing to 4.1 min.", "Together these used 3.1 vCPU-hours.", "These runs were for 3 cuts of its faces together."]}}